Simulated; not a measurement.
{"formula": "Cs4CdZnSn2", "space_group": "C2/m", "property": "band gap", "method": {"name": "HSE06, without phonons or spin–orbit coupling, but for the values that name the coupling", "program": "dft", "known_error": "In our tests on 27 semiconductors to which it gave under 1 eV, HSE06 missed the measured gap by 0.2 eV on average."}, "notes": ["The change that spin–orbit coupling makes to the gap is from HSE06 made self-consistent with it."], "values": {"band_gap_eV": 0.83, "gap_type": "direct", "valence_top_at": "Γ", "conduction_bottom_at": "Γ", "least_direct_gap_eV": 0.83, "band_gap_with_spin_orbit_eV": 0.83, "least_direct_gap_with_spin_orbit_eV": 0.83}, "structure": {"cell": {"a": 8.54, "b": 12.077, "c": 7.061, "beta": 90.74}, "sites": [["Cs", "8j", 0.1539, 0.3338, 0.7494], ["Cd", "2a", 0, 0, 0], ["Zn", "2c", 0, 0, 0.5], ["Sn", "4i", 0.235, 0, 0.7368]], "relaxed_in": "r²SCAN", "starting_structure": "a calculated one from the Open Quantum Materials Database"}, "ground_state": {"method": "r²SCAN", "program": "dft", "energy_above_hull_meV_per_atom": 2, "band_gap_eV": 0.65, "band_gap_with_spin_orbit_eV": 0.65, "magnetic_order": "none"}, "run_times": {"this_property": ["HSE06 single point with band energies (8 atoms, 48 k-points, bands at 7 k-points): 26 s on 16 vCPUs (Intel Xeon).", "HSE06 single point (8 atoms, 12 k-points): 9 s on 16 vCPUs (Intel Xeon).", "HSE06+SOC single point (8 atoms, 12 k-points): 27 s on 16 vCPUs (AMD EPYC).", "Together these used 17 vCPU-minutes."]}}